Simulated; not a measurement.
{"formula": "Sr2FeWO6", "space_group": "P-1", "property": "magnetic ground state among collinear orders", "method": {"name": "r²SCAN+U (U = 2.5 eV on Fe and 3 eV on W)", "program": "dft", "known_error": "On oxides and halides with a U in our tests, it told rightly whether a magnet has a net moment or is an antiferromagnet in 158 of 184, missed measured ordered moments by 0.3 μB on average, and gave an order to 10 of 11 that really have none. Its competing phases and elements may have used one too. Put on one zero, their energies agreed within 0.13 meV per atom in nine of ten, but about one magnetic run in fifty ended in another state."}, "notes": ["The moments are spins alone, and a site's is that within a sphere whose radius is about 0.4 of its atom's shortest bond.", "A label such as Fe1 counts that element's sites, in the structure's order.", "The values with spin–orbit coupling rest on a further run, with no atom moved and the spins started along c. All the others leave it out.", "In our tests on oxides, the gap in r²SCAN with a U missed measured ones by 0.5 eV on average, and was about as often too wide as too narrow."], "caution": "Some of these results are doubtful; see the notes after them.", "values": {"magnetic_order": "antiferromagnetic", "kind_of_order_is_decided_in_this_method": true, "net_moment_μB_per_formula_unit": 0.0, "site_moments_μB": {"Fe1": [3.45, -3.45], "Fe2": [3.45, -3.45], "O1": [0.04, -0.04], "O5": [0.04, -0.04]}, "with_spin_orbit": {"sizes_of_spin_moments_μB": {"Fe": 3.45}}, "without_it_on_the_same_k_points": {"sizes_of_spin_moments_μB": {"Fe": 3.45}}, "list_of_orders": [{"order": "the ground state's order (spins opposed in none of the Fe1–Fe1 pairs at 5.58 Å, all of the Fe1–Fe2 pairs at 5.60 Å and none at 5.64 Å)", "energy_meV_per_magnetic_atom": -10.5}, {"order": "spins opposed in all of the Fe1–Fe1 pairs at 5.58 Å, none of the Fe1–Fe2 pairs at 5.60 Å and none at 5.64 Å", "energy_meV_per_magnetic_atom": -7.6}, {"order": "spins opposed in all of the Fe1–Fe1 pairs at 5.58 Å, none of the Fe1–Fe2 pairs at 5.60 Å and all at 5.64 Å", "energy_meV_per_magnetic_atom": -7.5}, {"order": "parallel spins", "energy_meV_per_magnetic_atom": 0}]}, "structure": {"cell": {"a": 5.578, "b": 5.693, "c": 9.709, "alpha": 89.21, "beta": 73.24, "gamma": 60.29}, "sites": [["Sr", "2i", 0.2516, 0.3795, 0.1265], ["Sr", "2i", 0.2516, 0.8745, 0.6219], ["Fe", "1a", 0, 0, 0], ["Fe", "1g", 0, 0.5, 0.5], ["W", "2i", 0.495, 0.2479, 0.7515], ["O", "2i", 0.211, 0.1439, 0.8463], ["O", "2i", 0.2294, 0.6526, 0.3475], ["O", "2i", 0.2659, 0.5912, 0.8802], ["O", "2i", 0.287, 0.0929, 0.3793], ["O", "2i", 0.2732, 0.4173, 0.6194], ["O", "2i", 0.299, 0.9139, 0.1165]], "relaxed_in": "r²SCAN+U (U = 2.5 eV on Fe and 3 eV on W)", "starting_structure": "a calculated one from the Materials Project"}, "ground_state": {"method": "r²SCAN+U", "program": "dft", "energy_above_hull_meV_per_atom": 0}, "notes_on_the_results": {"notes": ["By their coarse meshes of k-points, the list's energies can be several meV off.", "The lowest calculated mixture of competing phases rests on the fitted energy of Fe, with which that metal's compounds are usually off by 0.1 eV for each of its atoms, and seldom by over 0.3. Alloys and other metal-rich compounds of Fe are left out in r²SCAN+U, and one of them might lower the mixture.", "Spins are opposed in all of the Fe1–Fe2 pairs at 5.59 Å and in none at 5.64 Å. The spins form alternating (0 1 −1) layers, 4.6 Å apart.", "This is the lowest state found from 13 collinear starts. The list's distances and energies, per Fe, are from rougher runs with fewer k-points, on the structure relaxed from parallel spins. With the two compared states relaxed and with the full k-points, this state lies 10.6 meV per Fe below parallel spins. The list leaves out further states, from −5.5 up.", "The electrons with a U may settle in several states, and this is the lowest that a search found in this cell."]}}